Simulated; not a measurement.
{"formula": "Ti2AlC", "space_group": "P6_3/mmc", "property": "a first look at the phonon spectrum and its stability", "method": {"name": "harmonic phonons in a learned potential, starting from the crystal as relaxed in r²SCAN", "program": "the learned potential PET-OMAD", "settings": {"potential": "PET-OMAD"}, "run_in": "PET-OMAD", "by_quantity": ["standard entropy: PET-OMAD, harmonic, on a structure that the potential relaxed and DFT didn't, at 298 K", "heat capacity: PET-OMAD, harmonic, at constant volume, on a structure that the potential relaxed and DFT didn't, at 298 K", "highest phonon at Γ without LO–TO splitting: PET-OMAD, harmonic, on a structure that the potential relaxed and DFT didn't"], "in_general": "The potential, and not DFT, relaxes the crystal. Force constants come from moving each atom in a supercell. A potential has no electric fields or spins, so the LO–TO splitting is missing. In PET-MAD, 14 of 217 non-magnetic crystals known at room temperature have imaginary modes, and nine in ten of the stable ones' entropies lie within 8% of measured ones (CRC Handbook; Robie and Hemingway, 1995). The potential gives the forces, and no DFT is run. Our own scripts relax the crystal, and find the force constants and frequencies at the calculated wavevectors. phonopy interpolates, and the scripts sum over its modes."}, "notes": ["Dispersion: every mode's frequency in cm⁻¹ along three lines from Γ, in the reciprocal axes of the conventional cell, up to the wave that doubles the primitive cell. A point with * is interpolated."], "values": {"has_no_imaginary_phonon_by_a_learned_potential": true, "lowest_optical_phonon_at_Γ_(negative_if_imaginary)_by_a_learned_potential_in_cm⁻¹": 90, "highest_phonon_at_Γ_without_the_LO_shift_by_a_learned_potential_in_cm⁻¹": 660, "lowest_phonon_among_the_waves_that_double_the_cell_(negative_if_imaginary)_by_a_learned_potential_in_cm⁻¹": 57, "most_imaginary_phonon_(negative_or_0_if_there_is_none)_by_a_learned_potential_in_cm⁻¹": 0, "top_of_the_phonon_spectrum_by_a_learned_potential_in_cm⁻¹": 675, "mean_phonon_frequency_by_a_learned_potential_in_cm⁻¹": 342, "ratio_of_the_lowest_phonon_gap's_upper_edge_to_its_lower_(1_if_there_is_no_gap)_by_a_learned_potential": 1.51, "zero-point_energy_by_a_learned_potential_in_meV_per_atom": 63.6, "vibrational_entropy_at_298_K_by_a_learned_potential_in_J/(K·mol_of_atoms)": 18.9, "harmonic_heat_capacity_at_298_K_by_a_learned_potential_in_J/(K·mol_of_atoms)": 19.6}, "structure": {"cell": {"a": 3.055, "c": 13.717}, "sites": [["Ti", "4f", "1/3", "2/3", 0.5834], ["Al", "2c", "1/3", "2/3", 0.25], ["C", "2a", 0, 0, 0]], "relaxed_in": "r²SCAN", "starting_structure": "a calculated one from the Materials Project"}, "notes_on_the_results": {"notes": ["Harmonic phonons in the learned potential PET-OMAD, which learned PBEsol, from moving each atom in a supercell at least 10 Å across. The potential itself relaxed the crystal, to 13.61 Å³ per atom, and every value here is for that structure, which DFT didn't relax.", "Stability: no mode is imaginary at the wavevectors that were calculated, and the interpolation finds none between them, though it can miss a weak instability to a uniform strain.", "At Γ the optical modes are at 90 (×2), 143, 144 (×2), 172 (×2), 245, 268 (×2), 269 (×2), 313, 352, 377, 584, 600, 660 (×2) and 660 (×2) cm⁻¹. The whole spectrum's top is 675 cm⁻¹.", "On the zone's boundary, where a wave doubles the cell, the lowest mode at each point is 57 cm⁻¹ at A, 134 cm⁻¹ at M and 135 cm⁻¹ at L. The softest has 74% of its kinetic energy on Ti and 16% on Al, and moves the atoms mostly perpendicular to c.", "Branches, with each element's share of their kinetic energy: 18 from 0 to 377 cm⁻¹ (64% Ti, 33% Al); 2 from 568 to 601 cm⁻¹ (91% C); 4 from 648 to 675 cm⁻¹ (93% C). The widest gap between them spans 191 cm⁻¹. The lowest gap runs from 377 to 568 cm⁻¹, and the frequency of its upper edge is 1.51 times that of its lower edge.", "The mean frequency is 342 cm⁻¹. By element it is 282 for Ti, 204 for Al and 602 for C. At 298 K the root-mean-square displacement along one axis, averaged over all directions, is 0.057 Å for Ti, 0.096 Å for Al and 0.064 Å for C.", "The zero-point energy is 63.6 meV per atom, and the vibrational free energy, with it, is 39 meV per atom at 298 K, −46 at 600 K and −215 at 1000 K. At 298 K the entropy is 18.9 and the heat capacity at constant volume 19.6 J/(K·mol of atoms), which is 78% of 3R. These leave out anharmonicity, thermal expansion and any part of the electrons or spins.", "Along (ζ, 0, 0), ζ = 0: 0 (×3), 90 (×2), 143, 144 (×2), 172 (×2), 245, 268 (×2), 269 (×2), 313, 352, 377, 584, 600, 660 (×2), 660 (×2); ζ = 1/8*: 74, 77, 109, 120, 122, 144, 146, 176, 178, 183, 257, 268, 271, 273, 280, 319, 348, 372, 588, 601, 653, 654, 657 (×2); ζ = 1/4*: 120, 122, 146, 150, 164, 179, 202, 206, 213, 237, 265, 276, 281, 291, 302, 330, 339, 359, 590, 597, 650, 650, 652, 652; ζ = 3/8*: 134, 140, 158, 177, 206, 229, 232, 240, 252, 272, 275, 277, 282, 310, 315, 325, 341, 359, 580, 583, 651 (×2), 662, 664; ζ = 1/2: 134, 136, 179, 182, 225, 246, 256, 264, 265, 267, 274, 284, 289, 303, 316, 318, 349, 366, 572, 573, 652, 652, 671, 675.", "Along (ζ, ζ, 0), ζ = 0: as above; ζ = 1/6: 115, 151, 153, 167, 168, 202, 206, 221, 225, 253, 267, 278, 284, 301, 307, 333, 336, 352, 588, 594, 650, 651, 654, 654; ζ = 1/4*: 136, 148, 193, 195, 229, 242, 250, 250, 262, 275, 278, 296, 297, 309, 315, 332, 341, 342, 575, 576, 661, 661, 664, 666; ζ = 1/3: 147 (×2), 206, 210, 253 (×2), 257, 266, 277 (×2), 296 (×2), 299 (×2), 321 (×2), 342, 348, 568, 569, 668 (×2), 670 (×2); ζ = 1/2: 134, 136, 179, 182, 225, 246, 256, 264, 265, 267, 274, 284, 289, 303, 316, 318, 349, 366, 572, 573, 652, 652, 671, 675.", "Along (0, 0, ζ), ζ = 0: as above; ζ = 1/8*: 15 (×2), 24, 88 (×2), 139, 146 (×2), 171 (×2), 248, 268 (×2), 269 (×2), 310, 354, 376, 585, 599, 660 (×2), 660 (×2); ζ = 1/4*: 29 (×2), 47, 80 (×2), 127, 150 (×2), 169 (×2), 257, 268 (×2), 269 (×2), 302, 359, 375, 586, 598, 660 (×2), 660 (×2); ζ = 3/8*: 44 (×2), 69 (×2), 69, 110, 156 (×2), 166 (×2), 268, 268 (×2), 269 (×2), 292, 364, 372, 589, 595, 660 (×2), 660 (×2); ζ = 1/2: 57 (×4), 91 (×2), 161 (×4), 269 (×4), 280 (×2), 368 (×2), 592 (×2), 660 (×4)."]}, "run_times": {"this_calculation": ["The learned potential PET-OMAD, relaxation, and finite-displacement phonons in a supercell (192 atoms, 48 displacements): 26 s on 4 vCPUs (AMD EPYC).", "phonopy, phonon spectrum and thermal properties from given force constants (8 atoms): 1 s on 4 vCPUs (AMD EPYC).", "phonopy, phonon dispersion from given force constants (8 atoms): 1 s on 4 vCPUs (AMD EPYC).", "Together these used 1.9 vCPU-minutes."]}}